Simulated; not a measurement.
{"formula": "C3H9Cl3MnN2O2", "space_group": "Pca2_1", "property": "band gap", "method": {"name": "HSE06, without phonons or spin–orbit coupling", "program": "dft"}, "notes": ["Excitations within a partly filled d shell can absorb light far below this gap.", "Coordinates of k are in the reciprocal axes of the conventional cell.", "The remaining notes are on the crystal's structure and ground state.", "r²SCAN+U+rVV10 can choose the wrong magnetic order, or give one to a crystal that really has none."], "structure": {"cell": {"a": 11.466, "b": 9.199, "c": 9.003}, "sites": [["N", "4a", 0.0391, 0.058, 0], ["N", "4a", 0.1176, 0.8587, 0.072], ["H", "4a", -0.017, 0.1304, 0.9508], ["H", "4a", 0.0331, 0.1485, 0.4317], ["H", "4a", 0.1264, 0.6643, 0.6477], ["H", "4a", 0.13, 0.7495, 0.0859], ["H", "4a", 0.1424, 0.3503, 0.5102], ["H", "4a", 0.1553, 0.2078, 0.1076], ["H", "4a", 0.1887, 0.6606, 0.8019], ["H", "4a", 0.2031, 0.3474, 0.354], ["H", "4a", 0.2571, 0.9491, 0.2025], ["Mn", "4a", 0.0023, 0.5176, 0.3266], ["C", "4a", 0.0312, 0.9141, 0.9917], ["C", "4a", 0.1326, 0.096, 0.0873], ["C", "4a", 0.1825, 0.9694, 0.133], ["O", "4a", 0.1119, 0.6608, 0.7548], ["O", "4a", 0.1268, 0.3528, 0.4031], ["Cl", "4a", 0.103, 0.5038, 0.0757], ["Cl", "4a", 0.1374, 0.2919, 0.7423], ["Cl", "4a", 0.1473, 0.7084, 0.4138]], "relaxed_in": "r²SCAN+U+rVV10 (U = 1.7 eV on Mn)", "starting_structure": "a measured one from the Crystallography Open Database"}, "values": {"band_gap_eV": 5.23, "gap_type": "indirect, but nearly direct", "valence_top_at": "zone-boundary point k = (0.5, 0.5, 0)", "conduction_bottom_at": "zone-boundary point k = (0, 0.5, 0)", "least_direct_gap_eV": 5.26, "least_direct_gap_at": "zone-boundary point k = (0, 0.5, 0)", "sizes_of_the_largest_moments_within_atomic_spheres_μB": {"Mn": 4.28}}, "ground_state": {"method": "r²SCAN+U+rVV10", "program": "dft", "energy_above_hull_meV_per_atom": 128, "band_gap_eV": 4.17, "magnetic_order": "antiferromagnetic"}, "notes_on_the_results": {"notes": ["At their nearest, the two edges' k-points lie 0.27 Å⁻¹ apart."], "on_the_method": {"known_error": "We have no test on such salts of divalent manganese, and in our tests on ten ionic halides without moments, to which it gave 4 to 6 eV, HSE06 was 1.1 to 2.6 eV narrower than the measured band gap."}}, "run_times": {"this_property": ["HSE06 single point with band energies (80 atoms, 4 k-points, bands at 4 k-points, spin-polarised): 64 s on 32 vCPUs (AMD EPYC)."]}}